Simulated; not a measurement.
{"formula": "BaMnS3", "space_group": "P6_3/mmc", "property": "lattice thermal conductivity", "of": {"temperature_K": 300}, "method": {"name": "harmonic phonons by finite displacements in r²SCAN", "program": "Our DFT code for the forces and phonopy 4.13 for the interpolation, with our own scripts for the force constants and sums", "known_error": "In our tests of r²SCAN, 11 of 136 crystals with a measured structure had an imaginary mode, and in 7 crystals whose lowest mode was at 20i to 73i cm⁻¹, VASP's lay within 9 cm⁻¹ of it."}, "notes": ["Its magnetic state has less symmetry than its space group, as has any distortion that comes with it, which can split modes, and where it makes two kinds of one named point, the softer is listed.", "The remaining notes are on the crystal's structure and ground state.", "r²SCAN can choose the wrong magnetic order, or give one to a crystal that really has none."], "caution": "Some of these results are doubtful; see the notes after them.", "values": {"conductivity_W_per_m_K": null}, "structure": {"cell": {"a": 6.7, "c": 5.747}, "sites": [["Ba", "2c", "1/3", "2/3", 0.25], ["Mn", "2a", 0, 0, 0], ["S", "6h", 0.8404, 0.6808, 0.25]], "relaxed_in": "r²SCAN", "starting_structure": "a calculated one, made by putting other elements into a structure from the Materials Project or the Crystallography Open Database and relaxing it with the learned potential PET-OMat"}, "ground_state": {"method": "r²SCAN", "program": "our DFT code", "energy_above_hull_meV_per_atom": 5, "magnetic_order": "antiferromagnetic"}, "notes_on_the_results": {"notes": ["No conductivity was calculated, since the Boltzmann equation needs every phonon to be real.", "With so small a gap the electrons are smeared by 0.15 eV, as a metal's are, which can put some of them across it.", "There are imaginary modes at 2 of the 6 wavevectors that were calculated. The lowest calculated mode is 37i cm⁻¹ at M. It has 68% of its kinetic energy on S and 31% on Mn, and moves the atoms mostly along c. S moves furthest. So the crystal would distort at 0 K, unless zero-point motion prevents it. Heat can make such a structure stable, which harmonic phonons can't show.", "The remaining notes are on the crystal's structure and ground state.", "The crystal lies 5 meV per atom above another structure of this formula, one from OQMD in space group Pnma.", "Calculated moments can open a gap as narrow as this crystal's in one that is really a metal, as r²SCAN's do in TaSe₂, though a real gap may also be wider."]}, "run_times": {"this_property": ["Our DFT code, r²SCAN single point, 66 runs (spin-polarised): from 18 s (20 atoms, 128 k-points) to 3.2 min (40 atoms, 180 k-points) on 16 vCPUs (AMD EPYC), summing to 85 min.", "phonopy, phonon spectrum and thermal properties from given force constants (10 atoms): 2 s on 4 vCPUs (Intel Xeon).", "phonopy, phonon density of states from given force constants (10 atoms): 2 s on 4 vCPUs (Intel Xeon).", "Together these used 23 vCPU-hours."]}}